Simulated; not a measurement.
{"formula": "Y4CoCu3", "space_group": "Pmm2", "property": "magnetocrystalline anisotropy and orbital moments", "method": {"name": "r²SCAN with spin–orbit coupling, in the projected form, by second variation, summed by tetrahedra", "program": "dft", "known_error": "On 20 ferromagnetic metals in our tests, given their measured structures and orders, it had the measured easy direction for 16 and the anisotropy constant within a factor of two for 10, but another order can reverse its sign. r²SCAN has no unique form for spins that can tilt. On 60 random magnets with small cells, in the DFT code but with smearing, older PAW data and coarser k-meshes, the spin–orbit part in its multicollinear form, which we trust less, differed from the projected form's by a median of 21%, and had the other sign for 6. In the projected form, second variation came within 10% of self-consistent runs for 56 of the 58 of those that had both."}, "notes": ["The anisotropy is for 0 K, and includes the dipolar energy. We haven't tested the orbital moments against measurements.", "An element's sites are numbered as they come in the structure.", "The remaining notes are on the crystal's structure and ground state.", "r²SCAN puts the magnetic metals Cr, Fe and Co too low in energy beside many of their compounds, so one that has been made can seem unstable, most of all where that element is among its competing phases.", "r²SCAN can give a metal moments that are too large, or that the real one lacks, and can choose the wrong order."], "caution": "The crystal's structure or ground state is in some doubt; see the notes after the results.", "structure": {"cell": {"a": 3.726, "b": 4.435, "c": 10.272}, "sites": [["Y", "1a", 0, 0, 0], ["Y", "1b", 0, 0.5, 0.2871], ["Y", "1c", 0.5, 0, 0.5124], ["Y", "1d", 0.5, 0.5, 0.7854], ["Co", "1a", 0, 0, 0.7197], ["Cu", "1b", 0, 0.5, 0.5766], ["Cu", "1c", 0.5, 0, 0.2148], ["Cu", "1d", 0.5, 0.5, 0.0781]], "relaxed_in": "r²SCAN", "starting_structure": "a calculated one from the Alexandria database"}, "values": {"anisotropy_constant_MJ_per_m3": 0.037, "anisotropy_energy_meV_per_magnetic_atom": 0.04, "easy_axis": "a", "hard_axis": "b", "direction_is_clear_of_the_k_point_error": false, "orbital_moments_μB": {"spins along a": {"Y1": -0.007, "Y2": -0.003, "Y3": -0.004, "Y4": -0.004, "Co": 0.06}, "spins along c": {"Y1": 0.001, "Y2": -0.001, "Y3": -0.001, "Y4": -0.011, "Co": 0.069}}}, "ground_state": {"method": "r²SCAN", "program": "dft", "energy_above_hull_meV_per_atom": 28, "magnetic_order": "ferromagnetic", "kind_of_order_is_decided_in_this_method": false}, "notes_on_the_results": {"notes": ["Spin–orbit coupling is added to the collinear state by second variation. In r²SCAN the spin moments within atomic spheres are Y1 −0.05, Y3 −0.10, Y4 −0.15, Co 1.35 μB.", "The easiest direction comes out as a. Spins along c cost 0.0396 meV per magnetic atom more, and along b, the hardest, 0.0785. The barrier between the first two is K = 0.0374 MJ/m³, to within about 0.0230 from the k-points and how they are summed. K is too near its error, so which direction is easier isn't settled.", "In meV per magnetic atom, the energy along c less that along a is made of +0.0293 from spin–orbit coupling in second variation with smearing, +0.0076 from removing the smearing and +0.0027 from the dipolar fields between the atoms (without a sample's shape). Half the change in each element's spin–orbit energy is Y +0.0425, Co +0.0038, Cu −0.0173. That splits what two elements cause together equally between them, and would add up to the first part if second order were exact.", "Orbital moments are means over a site's atoms, projected on orthogonalised (Löwdin) atomic orbitals, in second variation, and positive where parallel to the atom's spin.", "The dipolar part is summed over the spin density of the run without spin–orbit coupling. It leaves out each atom's field on itself, taking an atom to be all the points that lie nearest to it. With touching spheres as the atoms, it would be +0.0020 meV per magnetic atom, in place of +0.0027.", "In its projected form, r²SCAN sees the spin density only along the direction that is being tested, so a tilt of the spins away from that direction has no exchange field.", "The finest k-mesh has 2,592 points. The directions' energies are summed on it by tetrahedra, which have no smearing but converge more slowly with the k-mesh. The density, the spin and orbital moments and the elements' shares have a Gaussian smearing of 0.1 eV. The PAW data and the cutoff, of 561 eV, are the defaults of the DFT code.", "The remaining notes are on the crystal's structure and ground state.", "The magnetic order is undecided, since the lowest states are too close to rank with confidence."]}, "run_times": {"this_property": ["r²SCAN single point (8 atoms, 324 k-points, spin-polarised): 2.3 min on 4 vCPUs (Intel Xeon).", "NumPy and SciPy, dipolar sum over the spin density: 6 s on 4 vCPUs (Intel Xeon).", "r²SCAN single point with force-theorem magnetic anisotropy, continued from the converged state (8 atoms, 324 k-points, 2,592-point k-mesh for the non-self-consistent bands, spin-polarised): 10 min on 4 vCPUs (Intel Xeon).", "Together these used 51 vCPU-minutes."]}}